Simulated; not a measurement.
{"formula": "Na2CuPd2O6", "space_group": "C2/m", "property": "effective masses", "method": {"name": "r²SCAN without spin–orbit coupling or phonons, as the bare bands' conductivity masses, averaged over each edge's carriers at 300 K", "program": "The DFT code and BoltzTraP2 26.3.1", "known_error": "We have no test on magnets or on bands as narrow as its holes', whose masses depend strongly on the functional, and whose real carriers often hop as small polarons."}, "notes": ["A carrier's mass is the harmonic mean over directions.", "The distance to the next band is the least at one k-point, among the states within 0.1 eV of the edge.", "The masses are averaged over magnetic domains.", "The moments are held in their order, which a real crystal may have lost at 300 K. Another order, even of nearly the same energy, can halve or double a heavy mass.", "The remaining notes are on the crystal's structure and ground state.", "r²SCAN can choose the wrong magnetic order, or give one to a crystal that really has none."], "caution": "Some of these results are doubtful; see the notes after them.", "structure": {"cell": {"a": 5.16, "b": 9.319, "c": 5.621, "beta": 107.04}, "sites": [["Na", "4g", 0, 0.1597, 0], ["Cu", "2c", 0, 0, 0.5], ["Pd", "4h", 0, 0.3346, 0.5], ["O", "4i", 0.2639, 0, 0.3151], ["O", "8j", 0.2334, 0.1797, 0.6983]], "relaxed_in": "r²SCAN", "starting_structure": "a calculated one from the Alexandria database"}, "values": {"electron_mass_mₑ": 1.8, "electron_masses_by_direction_mₑ": {"along b": 1.3, "at 17° from [101]": 1.9, "at 12° from [10−1]": 2.9}, "electron_density_of_states_mass_mₑ": 3.1, "effective_density_of_conduction_states_at_300_K_per_cm3": 1.3e+20, "distance_to_the_next_conduction_band_of_its_spin_eV": 0.05, "hole_mass_mₑ": 24, "hole_masses_by_direction_mₑ": {"along b": 13, "at 3° from a": 36, "at 3° from the normal to the ab plane": 48}, "hole_density_of_states_mass_mₑ": 17, "effective_density_of_valence_states_at_300_K_per_cm3": 1.7e+21, "distance_to_the_next_valence_band_of_its_spin_eV": 0.5}, "ground_state": {"method": "r²SCAN", "program": "dft", "energy_above_hull_meV_per_atom": 0, "magnetic_order": "antiferromagnetic"}, "notes_on_the_results": {"notes": ["The gap of these bands, 0.67 eV, is well under HSE06's, 2.56, but HSE06 can overstate the gaps of such compounds, so either may be the nearer.", "The magnetic cell is twice as large as the crystal's primitive cell. That folds the bands, so the next band can be the same one, brought from another wavevector.", "The remaining notes are on the crystal's structure and ground state.", "Without a U, the gap in r²SCAN of a compound with moments on an open d shell can be several times too narrow."]}, "run_times": {"this_property": ["r²SCAN single point with band energies, 6 runs (22 atoms, 144 k-points, spin-polarised): from 32 s (bands at 273 k-points) to 2.0 min (bands at 320 k-points) on 16 vCPUs, summing to 8.0 min.", "BoltzTraP2, band interpolation and Boltzmann transport (22 atoms, 12 bands, 634 irreducible k-points): 14 s on 4 vCPUs (AMD EPYC).", "Together these used 2.1 vCPU-hours."]}}